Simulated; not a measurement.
{"formula": "CdCrF6", "space_group": "R-3", "property": "orbital make-up of the electronic states", "method": {"name": "r²SCAN+U (U = 1 eV on Cr), with Löwdin's projections of the states", "program": "our DFT code", "known_error": "In our tests on eleven compounds of Cr to Ni, VASP's U, which acts on other orbitals than our DFT code's, gave the d states 1 to 9 points more of the valence edge, in one made the lowest empty state another band's, and moved the d states' centre up by up to 0.4 eV and the anion's p down by up to 0.6 in the five where those were compared, while another choice of orbitals often changes a share by 10 to 60% of itself."}, "notes": ["Our DFT code projects the states on free atoms' orbitals, made orthogonal by Löwdin's method, and our own script averages over energy, so counts and shares are approximate.", "A shell's centre is the mean energy of the middle 80% of its filled states, over all its element's atoms, and its marks are the means around their 10% and 90% points. Its count includes its share of the bonds, so a formally empty shell has one too.", "What a shell has below the lowest energy that is counted, as in the 2s bands of N, O and F, is left out, so its count can be short.", "In our tests against measurement (in arXiv:1505.05245 and arXiv:2007.11150), r²SCAN put the d states of Zn and Cd 1.6 to 3.2 eV too high.", "Energies are from the valence-band top, and states are counted down to −12 eV, or −17 for Cd 4d. A shell may have gaps between its marks, so its centre is a mean and needn't be a level. Weight in a distant band can pull a mark far out, and the centre too.", "The U lowers the filled states of the shell that it acts on and raises the empty ones, so these figures depend on its size.", "The shares of the highest filled and the lowest empty state are means over any states that are degenerate with them. Those within 0.3 eV can differ, since a flatter band nearby can outweigh that state.", "The rest of the states lies in shells that aren't named, such as most elements' outer s, or in no orbital, as between the atoms. Most metals' empty p shells aren't projected on, so their neighbours' counts and shares take in part of that weight.", "The remaining notes are on the crystal's structure and ground state.", "In our tests on five chlorides and bromides, the gap in r²SCAN with a U was up to 1.5 eV too narrow. We have tested no fluoride, whose gap may be several eV too narrow.", "r²SCAN+U can choose the wrong magnetic order, or give one to a crystal that really has none."], "caution": "The crystal's structure or ground state is in some doubt; see the notes after the results.", "values": {"filled_shells": {"Cd 4d": {"electrons_per_atom": 9.9, "centre_eV": -5.62, "lower_mark_eV": -6.5, "upper_mark_eV": -3.0}, "Cr 3d": {"electrons_per_atom": 3.6, "centre_eV": -3.24, "lower_mark_eV": -5.5, "upper_mark_eV": -0.1}, "F 2p": {"electrons_per_atom": 5.6, "centre_eV": -3.03, "lower_mark_eV": -5.2, "upper_mark_eV": -1.6}}, "shares_within_0.3_eV_of_the_valence_band_top_percent": {"Cr 3d": 53, "F 2p": 42, "Cd 4d": 1, "the rest": 5}, "shares_within_0.3_eV_of_the_conduction_band_bottom_percent": {"Cr 3d": 69, "F 2p": 27, "the rest": 5}, "shares_of_the_highest_filled_state_percent": {"Cr 3d": 51, "F 2p": 43, "Cd 4d": 2, "the rest": 4}, "shares_of_the_lowest_empty_state_percent": {"Cr 3d": 69, "F 2p": 25, "the rest": 6}, "other_spins_edge_below_the_valence_band_top_eV": 1.28, "other_spins_edge_above_the_conduction_band_bottom_eV": 1.54, "top_and_bottom_have_opposite_spins": false}, "structure": {"cell": {"a": 5.117, "c": 14.096}, "sites": [["Cd", "3a", 0, 0, 0], ["Cr", "3b", 0, 0, 0.5], ["F", "18f", -0.0015, 0.2898, 0.4247]], "relaxed_in": "r²SCAN+U (U = 1 eV on Cr)", "starting_structure": "a measured one from the Crystallography Open Database"}, "ground_state": {"method": "r²SCAN+U", "program": "our DFT code", "energy_above_hull_meV_per_atom": 0, "magnetic_order": "ferromagnetic", "kind_of_order_is_decided_in_this_method": false}, "notes_on_the_results": {"notes": ["The remaining notes are on the crystal's structure and ground state.", "The magnetic order is undecided, since the lowest states are too close to rank with confidence.", "The gap depends on the order: in r²SCAN+U and on the same k-points, another state, with opposed spins and no net moment, has a gap that is 0.11 eV wider.", "The electrons with a U may settle in several states, and this is the lowest that a search found in this cell."]}, "run_times": {"this_property": ["Our DFT code, r²SCAN+U single point with density of states (8 atoms, 6×6×6 k-mesh, 13×13×13 k-mesh for the density of states, spin-polarised): 16 s on 16 vCPUs (AMD EPYC)."]}}